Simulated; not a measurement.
{"formula": "Li3NiCoMnO6", "space_group": "C2", "property": "a calculation that gave no result", "of": "the electronic and static permittivities, Born charges and optical vibrations at Γ", "method": {"name": "the dielectric response, starting from the crystal as relaxed in r²SCAN+U (U = 2.4 eV on Ni, 2.3 eV on Co and 1.7 eV on Mn)", "program": "our DFT code", "in_general": "Perturbation theory gives the electronic permittivity and, except in most magnets, the Born charges. Where it can't take the ground state's functional, another stands in. Harmonic vibrations give the ions' part. Against measurements, r²SCAN's electronic permittivity was typically 5% off (HSE06's 2%), at worst 31% high or 66% low, and the top frequency 3%. Across 120 crystals, r²SCAN's static permittivity was typically 4% off below 20, and 21% above. Our DFT code gives the electrons' response and force constants. A repeat uses VASP. Our own scripts take slopes where runs give only forces or Berry phases, impose symmetry and sum rules, find the modes, and apply Gonze and Lee's formulas.", "caveats": ["The real crystal has Ni, Co and Mn mixed on one site. This is an ordered model of it."]}, "notes": ["Its times may leave out other runs that it had begun."], "structure": {"cell": {"a": 4.962, "b": 8.574, "c": 5.014, "beta": 109.4}, "sites": [["Li", "2a", 0, 0, 0], ["Li", "2a", 0, 0.3328, 0], ["Li", "2a", 0, 0.6704, 0], ["Ni", "2b", 0, 0.167, 0.5], ["Co", "2b", 0, 0.8336, 0.5], ["Mn", "2b", 0, 0.5, 0.5], ["O", "4c", 0.2223, 0.6654, 0.7264], ["O", "4c", 0.247, 0.4911, 0.2774], ["O", "4c", 0.2498, 0.3442, 0.7246]], "relaxed_in": "r²SCAN+U (U = 2.4 eV on Ni, 2.3 eV on Co and 1.7 eV on Mn)", "starting_structure": "a calculated one from the Materials Project"}, "notes_on_the_results": {"notes": ["The electrons did not reach self-consistency."]}, "run_times": {"this_calculation": ["Our DFT code, r²SCAN+U single point with Berry-phase polarisation, 19 runs (24 atoms, 144 k-points, spin-polarised): 76 s to 4.9 min each on 16 vCPUs, summing to 56 min.", "Our DFT code, r²SCAN+U single point with Berry-phase polarisation, with its SCF unconverged, 2 runs (24 atoms, 144 k-points, spin-polarised): 5.7 to 9.2 min each on 16 vCPUs (AMD EPYC).", "Together these used 19 vCPU-hours."]}}